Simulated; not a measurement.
{"formula": "BaCoRhO6", "space_group": "P1", "property": "orbital make-up of the electronic states", "method": {"name": "r²SCAN+U (U = 2.3 eV on Co), with Löwdin's projections of the states", "program": "our DFT code", "known_error": "In our tests on eleven compounds of Cr to Ni, VASP's U, which acts on other orbitals than our DFT code's, gave the d states 1 to 9 points more of the valence edge, in one made the lowest empty state another band's, and moved the d states' centre up by up to 0.4 eV and the anion's p down by up to 0.6 in the five where those were compared, while another choice of orbitals often changes a share by 10 to 60% of itself."}, "notes": ["Our DFT code projects the states on free atoms' orbitals, made orthogonal by Löwdin's method, and our own script averages over energy, so counts and shares are approximate.", "A shell's centre is the mean energy of the middle 80% of its filled states, over all its element's atoms, and its marks are the means around their 10% and 90% points. Its count includes its share of the bonds, so a formally empty shell has one too.", "What a shell has below the lowest energy that is counted, as in the 2s bands of N, O and F, is left out, so its count can be short.", "Energies are from the valence-band top, and states are counted down to −12 eV, or −17 for Ba 5p. A shell may have gaps between its marks, so its centre is a mean and needn't be a level. Weight in a distant band can pull a mark far out, and the centre too.", "The U lowers the filled states of the shell that it acts on and raises the empty ones, so these figures depend on its size.", "The shares of the highest filled and the lowest empty state are means over any states that are degenerate with them. Those within 0.3 eV can differ, since a flatter band nearby can outweigh that state.", "The rest of the states lies in shells that aren't named, such as most elements' outer s, or in no orbital, as between the atoms. Most metals' empty p shells aren't projected on, so their neighbours' counts and shares take in part of that weight.", "The empty d shell of Ba is projected on for the shares, and not for the counts.", "The d shell of Ba is wide enough to take in part of the neighbours' states, so its weight in the filled states can be too high.", "These states are calculated without spin–orbit coupling, which would split Ba 5p.", "The remaining notes are on the crystal's structure and ground state.", "The crystal's structure is within 0.1 Å of space group P312.", "r²SCAN+U can choose the wrong magnetic order, or give one to a crystal that really has none.", "With a U, an order of the d orbitals can distort a crystal far more than it really does."], "caution": "The crystal's structure or ground state is in some doubt; see the notes after the results.", "values": {"filled_shells": {"Ba 5p": {"electrons_per_atom": 5.9, "centre_eV": -10.58, "lower_mark_eV": -10.7, "upper_mark_eV": -9.3}, "Co 3d": {"electrons_per_atom": 6.9, "centre_eV": -3.46, "lower_mark_eV": -5.9, "upper_mark_eV": -0.8}, "Rh 4d": {"electrons_per_atom": 6.5, "centre_eV": -4.45, "lower_mark_eV": -6.3, "upper_mark_eV": -0.7}, "O 2p": {"electrons_per_atom": 4.8, "centre_eV": -2.81, "lower_mark_eV": -5.8, "upper_mark_eV": -0.7}}, "shares_within_0.3_eV_of_the_valence_band_top_percent": {"O 2p": 64, "Rh 4d": 20, "Co 3d": 12, "Ba 5d": 1, "the rest": 3}, "shares_within_0.3_eV_of_the_conduction_band_bottom_percent": {"O 2p": 52, "Rh 4d": 38, "Co 3d": 6, "Ba 5d": 2, "the rest": 3}, "shares_of_the_highest_filled_state_percent": {"O 2p": 63, "Rh 4d": 22, "Co 3d": 11, "Ba 5d": 1, "the rest": 3}, "shares_of_the_lowest_empty_state_percent": {"O 2p": 46, "Rh 4d": 40, "Co 3d": 6, "Ba 5d": 4, "the rest": 4}}, "structure": {"cell": {"a": 4.994, "b": 5.038, "c": 5.786, "alpha": 89.84, "beta": 89.55, "gamma": 60.61}, "sites": [["Ba", "1a", 0, 0, 0], ["Co", "1a", 0.3301, 0.3272, 0.5013], ["Rh", "1a", 0.6652, 0.6685, 0.5013], ["O", "1a", 0.0071, 0.6154, 0.3177], ["O", "1a", 0.0115, 0.3771, 0.6843], ["O", "1a", 0.3742, 0.0157, 0.3205], ["O", "1a", 0.3749, 0.6124, 0.6815], ["O", "1a", 0.6132, 0.0041, 0.687], ["O", "1a", 0.6191, 0.3737, 0.323]], "relaxed_in": "r²SCAN+U (U = 2.3 eV on Co)", "starting_structure": "a calculated one from the Alexandria database"}, "ground_state": {"method": "r²SCAN+U", "program": "our DFT code", "energy_above_hull_meV_per_atom": 93, "magnetic_order": "antiferromagnetic"}, "notes_on_the_results": {"notes": ["The highest energy at which Ba 5p holds most of the states is −10.34 eV, and the next band begins 3.75 eV above that.", "The remaining notes are on the crystal's structure and ground state.", "The crystal's relaxation began in space group P312 with 9 atoms in the primitive cell, and didn't keep that symmetry.", "The electrons with a U may settle in several states, and this is the lowest that a search found in this cell.", "The crystal has moments on Rh, which has no U, and in our tests on such compounds the gap in r²SCAN+U was typically a third of HSE06's.", "The ground state leaves out spin–orbit coupling, which is strong on Rh, and can change or remove the moments, and with them the order and any gap."]}, "run_times": {"this_property": ["Our DFT code, r²SCAN+U single point with density of states, 2 runs (18 atoms, 120 k-points, 770-point k-mesh for the density of states, spin-polarised): 2.6 to 2.7 min each on 16 vCPUs (AMD EPYC).", "Of these, the runs added for the analysis of the shells (methods run: r²SCAN+U) used 44 vCPU-minutes.", "Of these, the runs added for the analysis of the band edges (methods run: r²SCAN+U) used 42 vCPU-minutes.", "A calculation may also rest on runs that weren't added for it."]}}